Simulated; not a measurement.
{"formula": "Sr2NiGe3", "space_group": "Pmm2", "property": "Bader charges", "method": {"name": "r²SCAN, with Bader's analysis of the density", "program": "our DFT code", "known_error": "In our tests on over 100 crystals, our DFT code's and VASP's mean charges of an element differed by 0.01 e in the median, and by about 0.3 e at most, in perchlorates, where our DFT code's match a calculation with all the electrons."}, "notes": ["A Bader charge is not an oxidation state: in a salt it's usually smaller, and in an alloy it also counts how the atoms share the space.", "Our own script averages the atoms' charges, and gives any maximum of the density on a bond between two like atoms of a non-metal or metalloid to those atoms.", "Electrons between the atoms, as in an electride, count as an atom's unless the density has a maximum there."], "structure": {"cell": {"a": 4.119, "b": 4.689, "c": 7.334}, "sites": [["Sr", "1a", 0, 0, 0], ["Sr", "1c", 0.5, 0, 0.4897], ["Ni", "1b", 0, 0.5, 0.3219], ["Ge", "1b", 0, 0.5, 0.6367], ["Ge", "1d", 0.5, 0.5, 0.1801], ["Ge", "1d", 0.5, 0.5, 0.8356]], "relaxed_in": "r²SCAN", "starting_structure": "a calculated one from the Alexandria database"}, "values": {"mean_charges_e": {"Sr": 1.38, "Ni": -0.59, "Ge": -0.73}, "mean_basin_volumes_Å3": {"Sr": 19.8, "Ni": 20.7, "Ge": 27.1}}, "ground_state": {"method": "r²SCAN", "program": "our DFT code", "energy_above_hull_meV_per_atom": 22, "magnetic_order": "none"}, "notes_on_the_results": {"notes": ["The remaining notes are on the crystal's structure and ground state.", "The crystal lies 22 meV per atom above another structure of this formula, one from Alexandria in space group Fmmm."]}, "run_times": {"this_property": ["Our DFT code, r²SCAN single point with Bader charges (6 atoms, 630 k-points): 32 s on 4 vCPUs (AMD EPYC)."]}}